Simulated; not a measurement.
{"formula": "Sr3FeMoO7", "space_group": "I4mm", "property": "phonon spectrum", "method": {"name": "harmonic phonons by finite displacements in r²SCAN+U", "program": "Our DFT code for the forces and phonopy 4.13 for the interpolation, with our own scripts for the force constants and sums", "known_error": "In our tests of r²SCAN, 11 of 136 crystals with a measured structure had an imaginary mode, and in 7 crystals whose lowest mode was at 20i to 73i cm⁻¹, VASP's lay within 9 cm⁻¹ of it."}, "notes": ["The force constants are from frozen waves at 5 distinct wavevectors, on a superlattice that is at least 7 Å across.", "Its magnetic state has less symmetry than its space group, as has any distortion that comes with it, which can split modes, and where it makes two kinds of one named point, the softer is listed.", "The LO–TO splitting is from Born charges and ε∞ found by perturbation theory in our DFT code with PBEsol+U, on the crystal as relaxed in PBEsol+U, with a U of 3.5 eV on Fe and 4.38 eV on Mo, so the longitudinal modes and the highest frequency are less sure than the rest.", "The optical frequencies at Γ are without the shift of the longitudinal modes.", "The zone's boundary is listed only where a wave doubles the cell.", "The dispersion's lines are in the reciprocal axes of the conventional cell, and run from Γ up to the wave that doubles the primitive cell. A point with * is interpolated, which is least sure for the lowest branches, and can make a real mode imaginary. At ζ = 0 the longitudinal modes have their shift for that direction. On a superlattice under 10 Å across, a low mode with * can be off by half or more, as one was in our test of HfVGe. The moments make some equivalent directions unlike. Each line is only one of those, and its indices don't say which.", "A negative frequency is an imaginary one.", "Wavevectors q are in the reciprocal axes of the conventional cell.", "The remaining notes are on the crystal's structure and ground state.", "The gap in r²SCAN+U may be too narrow, but a U on Mo or W can also open a gap in a crystal that is really a metal.", "r²SCAN+U can choose the wrong magnetic order, or give one to a crystal that really has none."], "caution": "Some of these results are doubtful; see the notes after them.", "values": {"has_imaginary_modes": true, "most_imaginary_frequency_cm-1": -52, "most_imaginary_at": "q = (1/2, 1/2, 0)", "highest_frequency_cm-1": 863, "optical_frequencies_at_gamma_cm-1": [42, 42, 95, 95, 114, 115, 128, 144, 144, 175, 175, 175, 188, 203, 225, 225, 269, 273, 273, 284, 295, 295, 330, 331, 356, 432, 535, 535, 556, 599, 599, 632, 786], "highest_longitudinal_frequency_at_gamma_cm-1": 809, "frequencies_at_zone_boundary_cm-1": {"q = (1/2, 1/2, 0)": [-52, 15, 30, 88, 97, 110, 114, 114, 135, 141, 150, 156, 162, 163, 201, 222, 226, 230, 248, 325, 326, 351, 352, 377, 377, 386, 402, 402, 414, 463, 512, 515, 623, 720, 723, 863], "q = (0, 0, 1)": [28, 28, 49, 49, 86, 97, 97, 98, 122, 122, 147, 147, 154, 154, 173, 192, 221, 230, 230, 268, 273, 273, 285, 294, 295, 330, 331, 426, 460, 535, 535, 599, 599, 620, 681, 815], "q = (1/2, 0, 1/2)": [43, 95, 96, 99, 108, 116, 117, 125, 131, 136, 155, 162, 176, 178, 198, 213, 240, 251, 262, 263, 280, 290, 319, 339, 357, 364, 407, 421, 453, 515, 517, 542, 593, 600, 716, 842]}, "dispersion_cm-1": {"(ζ, 0, 0)": {"ζ = 0": [0, 0, 0, 42, 60, 95, 95, 115, 128, 144, 144, 170, 175, 175, 188, 203, 212, 225, 226, 269, 273, 274, 284, 295, 319, 331, 356, 410, 432, 535, 543, 556, 599, 632, 715, 786], "ζ = 1/2*": [43, 94, 98, 99, 108, 111, 118, 125, 133, 136, 158, 162, 177, 178, 193, 214, 240, 253, 262, 263, 280, 290, 318, 339, 358, 364, 407, 421, 453, 515, 517, 542, 593, 600, 716, 842], "ζ = 1": [28, 28, 49, 49, 86, 97, 97, 98, 122, 122, 147, 147, 154, 154, 173, 192, 221, 230, 230, 268, 273, 273, 285, 294, 295, 330, 331, 426, 460, 535, 535, 599, 599, 620, 681, 815]}, "(ζ, ζ, 0)": {"ζ = 0": [0, 0, 0, 42, 60, 95, 95, 115, 128, 144, 144, 170, 175, 175, 188, 203, 212, 225, 226, 269, 273, 274, 284, 295, 319, 331, 356, 410, 432, 535, 543, 556, 599, 632, 715, 786], "ζ = 1/4*": [76, 82, 84, 98, 103, 106, 112, 138, 143, 146, 159, 171, 178, 188, 211, 216, 229, 230, 234, 266, 293, 299, 306, 316, 346, 366, 386, 414, 439, 477, 511, 549, 606, 664, 721, 831], "ζ = 1/2": [-52, 15, 30, 88, 97, 110, 114, 114, 135, 141, 150, 156, 162, 163, 201, 222, 226, 230, 248, 325, 326, 351, 352, 377, 377, 386, 402, 402, 414, 463, 512, 515, 623, 720, 723, 863]}, "(0, 0, ζ)": {"ζ = 0": [0, 0, 0, 42, 42, 95, 95, 114, 115, 144, 144, 146, 175, 175, 175, 189, 212, 225, 225, 269, 273, 273, 284, 295, 295, 330, 331, 427, 455, 535, 535, 599, 599, 619, 674, 809], "ζ = 1/2*": [22, 22, 45, 45, 47, 96, 96, 117, 117, 129, 144, 144, 166, 166, 175, 190, 217, 228, 228, 268, 273, 273, 284, 295, 295, 330, 331, 426, 458, 535, 535, 599, 599, 619, 678, 812], "ζ = 1": [28, 28, 49, 49, 86, 97, 97, 98, 122, 122, 147, 147, 154, 154, 173, 192, 221, 230, 230, 268, 273, 273, 285, 294, 295, 330, 331, 426, 460, 535, 535, 599, 599, 620, 681, 815]}}, "density_of_states": {"bin_width_cm-1": 50, "percent_of_modes": [1, 11, 16, 12, 12, 7, 8, 6, 6, 2, 6, 2, 3, 1, 3, 0, 2, 0], "percent_imaginary": 0.3}, "mean_frequency_cm-1": null, "zero_point_energy_meV_per_atom": null, "vibrational_entropy_J_per_K_mol_atoms": null, "isochoric_heat_capacity_J_per_K_mol_atoms": null}, "structure": {"cell": {"a": 3.968, "c": 20.563}, "sites": [["Sr", "2a", 0, 0, 0], ["Sr", "2a", 0, 0, 0.1684], ["Sr", "2a", 0, 0, 0.3666], ["Fe", "2a", 0, 0, 0.5765], ["Mo", "2a", 0, 0, 0.7786], ["O", "2a", 0, 0, 0.4817], ["O", "2a", 0, 0, 0.6897], ["O", "2a", 0, 0, 0.8737], ["O", "4b", 0, 0.5, 0.0875], ["O", "4b", 0, 0.5, 0.2818]], "relaxed_in": "r²SCAN+U (U = 2.5 eV on Fe and 2.7 eV on Mo)", "starting_structure": "a calculated one from the Materials Project"}, "ground_state": {"method": "r²SCAN+U", "program": "our DFT code", "energy_above_hull_meV_per_atom": 6, "magnetic_order": "antiferromagnetic"}, "notes_on_the_results": {"notes": ["There are imaginary modes at 2 of the 5 wavevectors that were calculated. The lowest calculated mode is 52i cm⁻¹ at q = (1/2, 1/2, 0). It has 90% of its kinetic energy on O and 10% on Sr. O moves furthest. So the crystal would distort at 0 K, unless zero-point motion prevents it. Heat can make such a structure stable, which harmonic phonons can't show.", "The sums over the modes don't count as values, since they need every mode to be real. With every imaginary mode, which is 0.3% of all, taken as a real one of the same size, the sums over the zone give a mean frequency of 296 cm⁻¹, a zero-point energy of 55.1 meV per atom, and at 298 K an entropy of 24.3 and a heat capacity of 20.5 J/(K·mol of atoms). The lowest gap in the spectrum runs from 730 to 786 cm⁻¹.", "The forces are those of its calculated antiferromagnetic order at 0 K."]}, "run_times": {"this_property": ["Our DFT code, r²SCAN+U single point, 97 runs (spin-polarised): from 39 s (24 atoms, 96 k-points) to 2.3 min (48 atoms, 48 k-points) on 16 vCPUs, summing to 2.3 h.", "Our DFT code, PBEsol+U single point, 4 runs (24 atoms, spin-polarised): from 10 s (24 k-points, light settings) to 27 s (32 k-points) on 4 vCPUs (AMD EPYC), summing to 65 s.", "Our DFT code, PBEsol+U single point (24 atoms, 128 k-points, spin-polarised): 19 s on 16 vCPUs (AMD EPYC).", "Our DFT code, PBEsol+U search for the lowest filling of the orbitals, 2 runs (24 atoms, 15 k-points, spin-polarised, light settings): 10 s to 1.8 min each on 4 vCPUs (AMD EPYC).", "Our DFT code, PBEsol+U relaxation (24 atoms, 32 k-points, spin-polarised, 7 steps): 17 s on 16 vCPUs (AMD EPYC).", "Our DFT code, PBEsol+U single point with band energies, 2 runs (24 atoms, 128 k-points, spin-polarised): 29 s (bands at 32 k-points) and 51 s (bands at 80 k-points) on 16 vCPUs (AMD EPYC).", "Our DFT code, PBEsol+U DFPT permittivity and Born charges with their ground state (24 atoms, 64 k-points, further k-points of its own for the field's response, spin-polarised): 1.7 min on 16 vCPUs (AMD EPYC).", "phonopy, phonon spectrum and thermal properties from given force constants (12 atoms): 7 s on 4 vCPUs (Intel Xeon).", "phonopy, phonon density of states from given force constants (12 atoms): 4 s on 4 vCPUs (Intel Xeon).", "phonopy, phonon dispersion from given force constants (12 atoms): 1 s on 4 vCPUs (Intel Xeon).", "Together these used 38 vCPU-hours."]}}